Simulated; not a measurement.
{"formula": "Na2Ti6O13", "space_group": "C2/m", "property": "elastic stiffness", "method": {"name": "r²SCAN, from the stresses under strains of about 1% with the atoms relaxed, at 0 K", "program": "dft", "known_error": "In our tests of r²SCAN on semiconductors and insulators without moments, the bulk modulus was typically 6% from the measured one (167 crystals), and the shear modulus 4%, mostly too high (57)."}, "notes": ["The constants are the independent ones, in Voigt's notation, with x along a and y in the plane of a and b.", "The first three moduli are a polycrystal's, as Hill's means of Reuss's and Voigt's bounds, and they give the sound speeds and the Debye temperature. The hydrostatic bulk modulus is a single crystal's, in the limit of zero pressure. The minimum conductivity is Cahill's estimate of what vibrations alone would carry in the same solid fully disordered, at high temperature, and isn't the crystal's.", "An elastically stable crystal can still have unstable vibrations.", "The remaining notes are on the crystal's structure and ground state.", "In a wide-gap oxide of Ti, V, Nb, Ta, Mo or W, the gap in r²SCAN is typically 0 to 15% below the measured edge of absorption, by our tests."], "caution": "Some of these results are doubtful; see the notes after them.", "structure": {"cell": {"a": 15.103, "b": 3.727, "c": 9.204, "beta": 98.97}, "sites": [["Na", "4i", 0.4618, 0, 0.2667], ["Ti", "4i", 0.1148, 0, 0.0956], ["Ti", "4i", 0.1655, 0, 0.4356], ["Ti", "4i", 0.227, 0, 0.7696], ["O", "2a", 0, 0, 0], ["O", "4i", 0.0699, 0, 0.2917], ["O", "4i", 0.1262, 0, 0.6141], ["O", "4i", 0.1625, 0, 0.9127], ["O", "4i", 0.2407, 0, 0.2464], ["O", "4i", 0.2974, 0, 0.571], ["O", "4i", 0.3557, 0, 0.8819]], "relaxed_in": "r²SCAN", "starting_structure": "a measured one from the Crystallography Open Database"}, "values": {"bulk_modulus_GPa": 129, "shear_modulus_GPa": 38.7, "young_modulus_GPa": 106, "poisson_ratio": 0.36, "elastically_stable": true, "elastic_constants_GPa": {"C11": 149, "C12": 82.0, "C13": 85.5, "C22": 265, "C23": 97.1, "C33": 283, "C44": 59.9, "C55": 35.1, "C66": 9.8, "C15": 6.3, "C25": -1.0, "C35": 19.9, "C46": -2.3}, "density_g_per_cm3": 3.51, "hydrostatic_bulk_modulus_GPa": 122, "bulk_modulus_bounds_GPa": [122, 136], "shear_modulus_bounds_GPa": [27.6, 49.8], "universal_anisotropy_index": 4.1, "bulk_over_shear_modulus": 3.33, "young_moduli_along_x_y_z_GPa": [111, 207, 214], "linear_compressibilities_along_x_y_z_per_TPa": [4.98, 1.64, 1.59], "longitudinal_sound_speed_km_per_s": 7.17, "transverse_sound_speed_km_per_s": 3.32, "mean_sound_speed_km_per_s": 3.74, "debye_temperature_K": 484, "minimum_lattice_thermal_conductivity_W_per_m_K": 1.5}, "ground_state": {"method": "r²SCAN", "program": "dft", "energy_above_hull_meV_per_atom": 0, "magnetic_order": "none"}, "notes_on_the_results": {"notes": ["The crystal is so anisotropic that its polycrystal's shear modulus, and what follows from that, is only a rough guide."]}, "run_times": {"this_property": ["r²SCAN relaxation in a fixed cell for the elastic constants, 2 runs (21 atoms, 80 k-points): 52 s (5 steps) and 58 s (4 steps) on 4 vCPUs (Intel Xeon).", "r²SCAN relaxation in a fixed cell for the elastic constants, 7 runs (21 atoms, 80 k-points): from 10 s (5 steps) to 50 s (7 steps) on 16 vCPUs, summing to 2.6 min.", "Together these used 49 vCPU-minutes."]}}